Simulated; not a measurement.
{"formula": "Mg2Rh5ZnSi2", "space_group": "P4/mbm", "property": "optical response and colour of a metal", "method": {"name": "r²SCAN", "program": "dft", "known_error": "In our tests on 21 metals, its reflectance near 633 nm missed the measured one by 4 percentage points in the median, but by 19 to 28 in copper, TiN and AuAl₂, and in an earlier test by 38 in VN."}, "notes": ["The spectrum is that of independent particles, without local fields or spin–orbit coupling. The free electrons' damping isn't calculated, but taken as 0.1 eV. The transitions between bands are smeared by 0.1 eV, and their lifetimes, which would smooth peaks and dips, are left out.", "A reflectance is a flat surface's at normal incidence, and the colour is that of its mirror reflection in daylight. They and ε are means over polarisations. The film is free-standing and has that mean ε, and the sunlight is AM1.5G. The sphere is far smaller than the wavelength, and a value for a range is a mean over photon energy.", "The lowest plasmon is taken as the first energy at which ε₁ rises through zero with an ε₂ under 2, or under 5 if that zero is sharp. The strongest peak of energy loss can lie far higher. Over 8 eV ε₁ often grazes zero, so the plasmon can be many eV wide, and another zero could have counted. Its energy hasn't been tested against measurement."], "values": {"unscreened_plasma_energy_of_free_electrons_eV": 2.94, "least_unscreened_plasma_energy_over_polarisations_eV": 2.25, "polarisation_of_plasmon_and_onset": "along c", "lowest_plasmon_eV": 19.38, "interband_onset_eV": null, "reflectance_percent": {"450 nm": 45, "550 nm": 52, "633 nm": 53, "650 nm": 53}, "permittivity_at_633_nm": {"ε1": -0.95, "ε2": 18}, "interband_ε2": {"0.5 eV": 79, "0.75 eV": 48, "1 eV": 32, "1.25 eV": 23, "1.5 eV": 19, "2 eV": 17, "3 eV": 9.8, "5 eV": 6.6}, "plasmonic_quality_−ε1/ε2_at_633_nm": 0.05, "colour_CIELAB": {"L*": 77, "a*": -1, "b*": 6, "C*": 6}, "sunlight_absorbed_by_an_opaque_piece_percent": 44, "daylight_through_a_10_nm_film_percent": 29, "width_of_hyperbolic_range_eV": 0.0, "absorption_of_a_small_sphere_in_water_um2_per_um3": {"400 to 700 nm": 20, "700 to 1350 nm": 6.2}, "mean_interband_ε2_from_800_to_2500_nm": 37}, "structure": {"cell": {"a": 9.597, "c": 3.142}, "sites": [["Mg", "4g", 0.1708, 0.6708, 0], ["Rh", "2c", 0, 0.5, 0.5], ["Rh", "8j", 0.072, 0.2031, 0.5], ["Zn", "2a", 0, 0, 0], ["Si", "4g", 0.3683, 0.8683, 0]], "relaxed_in": "r²SCAN", "starting_structure": "a calculated one from the Alexandria database"}, "ground_state": {"method": "r²SCAN", "program": "dft", "energy_above_hull_meV_per_atom": 24, "magnetic_order": "none"}, "notes_on_the_results": {"notes": ["The free electrons' plasma energy is 2.94 eV (2.3 across c and 4.0 along c). The plasmon is given for light polarised along c, where the crystal conducts best. That polarisation's ε₁ first rises through zero at 3.17 eV, but with an ε₂ of 8.2 that is too damped to count as a plasmon. The lowest zero that is sharp, or has little loss, is the plasmon at 19.38 eV.", "For light polarised along c, the ε₂ of the transitions between bands is already over 1 at 0.3 eV, the lowest energy that is looked at, so no onset is given. A clear window, in which it stays under 1 just above the plasmon, is looked for only where the plasmon lies under 5 eV.", "At 633 nm, by axis, ε is 0.34 + 19i across c and −3.5 + 15i along c.", "The absorption of a small sphere of it in water has no strong, clear peak between 0.5 and 5 eV, but rises to 48 μm² per μm³ by 5 eV. The sphere's plasmon needs ε₁ near −3.5 and a small ε₂.", "From 1.22 eV to 1.99 eV, ε₁ is negative for one polarisation and positive for another, and that is the widest of several such stretches. But to count as hyperbolic it has to be larger in size than ε₂ in both, and no such range is 0.05 eV wide. Within that stretch it comes nearest at 1.68 eV, where ε is 1.3 + 20i across c and −3.8 + 14i along c."]}, "run_times": {"this_property": ["r²SCAN single point with independent-particle optics (20 atoms, 224 k-points, 112-point k-mesh for the optics, 265 bands, k·p interpolation between the k-points): 3.9 min on 4 vCPUs (Intel Xeon)."]}}